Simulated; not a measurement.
{"material": "amorphous SiO₂/largely crystalline HfO₂ with an oxide layer of 75% Zr and 25% Ca", "family": "dipole layers between amorphous silica and largely crystalline hafnia", "design": {"dopant": "Zr", "codopant": "Ca", "share": 25}, "added_cations_1e14_per_cm2": {"Ca": 1.81, "Zr": 5.44}, "method": "Learned potentials made this structure. NEP89 quenched the two films, and PET-MAD relaxed them, and then, with every mass set to 25 u, melted the middle of the stack at 5000 K, held it at 3200 K for 4.5 ps, cooled it to 1400 K in 9 ps and then to 100 K, and relaxed it. r²SCAN at 500 eV (PAW, Γ point, dipole correction) then relaxed it for up to 12 steps, towards 0.12 eV/Å. Atoms tagged 0 stayed where the potentials put them, and those tagged 2 moved as one body. The undoped stacks' and crystalline oxides' values were calculated beforehand in the DFT code, with the same PAW files. A threshold shift is the vacuum step of a blank, which is the same stack with a layer of HfO₂, less this stack's.", "check_against_measurements": "This method missed its check: for six elements, differences between mean shifts were 0.32 V off, where 0.25 was allowed and predicting no change gives 0.44. That supports a large change's direction, and not its size. The other quantities are unchecked. No measured shift was compared for Ca. No measured shift was compared for Zr.", "limits": "There is no silicon channel, gate metal or fixed charge, and the layer was put at the interface by hand. The potentials have no explicit long-range electrostatics. PET-MAD's energies favour large dipoles more than r²SCAN's do, so it probably exaggerates differences between layers. The slab's free faces can set its gap. The melt's height is fixed by an assumed volume for each oxide, which the added thickness mostly repeats.", "note": "This is one small glass. Its step scatters from glass to glass by 0.6 to 1.2 V, depending on the layer, so only the mean of many is a prediction. A state's shares are as the DFT code divides it among the atoms, and another division would give other shares.", "zero_of_the_shifts": "The blank only adds HfO₂ to HfO₂, which should shift nothing, yet its vacuum step lies 0.26 ± 0.05 V from that of the stack with no layer, for an unknown cause. So the zero of these shifts is unsure by about that much, and those from the blank were mostly more negative than the measured ones.", "threshold_shift_of_all_cells_V": {"mean": -0.308, "standard_error": 0.065, "cells": 126, "mean_from_the_stack_with_no_layer": -0.053}, "r2SCAN": {"vacuum_step_hafnia_less_silica_eV": -1.534, "slab_gap_eV": 4.121, "highest_filled_state_shares": {"O": 0.95, "Si": 0.0, "Hf": 0.02, "Zr": 0.03, "Ca": 0.0}, "lowest_empty_state_shares": {"O": 0.4, "Si": 0.0, "Hf": 0.58, "Zr": 0.02, "Ca": 0.0}, "threshold_shift_V": 0.305, "largest_force_left_eV_per_angstrom": 0.498, "dopants": {"Ca": {"effective_coordination_number": 4.66, "oxygen_bond_angstrom": 2.393, "share_of_its_oxygens_on_Si": 0.11, "share_of_its_oxygens_on_Hf": 0.67}, "Zr": {"effective_coordination_number": 4.8, "oxygen_bond_angstrom": 2.072, "share_of_its_oxygens_on_Si": 0.26, "share_of_its_oxygens_on_Hf": 0.63}}, "Si_O_Si_bridges": 44, "oxygens_on_one_Si": 8, "O_O_bonds": 0}, "structure_from_the_learned_potentials": {"cell_angstrom": [10.5, 10.5, 29.0], "elements": "O Si O O Si Si O O O O O Si O Si O Si O O Si O O O O Si Si O Si O Si O Si O O O Si Si O O Si O O O Si O Si O Si Si Si O O O Si Si O O O Si O O O O O O O Si O O O O O O O O O Hf Hf O O O O O O O O Hf O O O O O O O Hf O O O O O O Hf Hf O O O O Hf O Hf Hf O O O Hf Hf O O O O Hf O O O Hf O Hf O O O Hf Hf Hf O Hf O Hf O Hf Hf Hf Hf O O Hf O O O Zr Zr O O O Ca O O Zr O Zr O Zr Zr O O O Ca O", "tags": "1000001100100110001011011011110010101011100100010011000011100010000010102122111222221221122212122111122111111221111212211121222222222211112211111111111111111111111111", "positions_angstrom": [[8.317, 9.351, 9.596], [5.124, 1.172, 6.169], [5.323, 3.706, 8.507], [8.865, 1.651, 5.872], [7.66, 2.62, 6.391], [10.136, 1.412, 6.842], [7.952, 1.19, 12.214], [1.885, 0.662, 13.585], [8.237, 4.099, 6.138], [4.528, 6.225, 8.513], [1.476, 5.254, 11.592], [8.641, 9.618, 7.999], [7.549, 8.554, 5.147], [4.838, 0.272, 11.43], [2.812, 3.204, 12.306], [0.167, 6.698, 8.533], [8.772, 8.165, 7.297], [3.753, 8.69, 8.974], [2.99, 10.076, 9.353], [9.89, 0.076, 7.72], [9.333, 4.015, 10.095], [5.359, 1.694, 12.273], [0.75, 8.021, 7.737], [7.297, 8.169, 13.594], [0.314, 6.414, 11.591], [2.434, 0.303, 8.033], [7.132, 8.76, 10.58], [9.536, 5.544, 12.217], [2.252, 3.943, 10.976], [3.389, 4.406, 9.949], [5.025, 7.752, 8.558], [9.002, 6.321, 5.329], [6.463, 1.952, 10.179], [10.246, 2.674, 7.871], [9.525, 1.319, 11.82], [6.013, 2.256, 8.704], [10.294, 0.025, 12.282], [3.163, 4.462, 7.11], [10.265, 2.803, 9.495], [8.232, 9.396, 14.129], [6.13, 9.932, 11.071], [3.552, 1.296, 5.789], [1.809, 5.321, 6.808], [4.018, 0.631, 10.08], [9.44, 5.14, 6.357], [1.423, 5.681, 8.36], [2.34, 0.419, 6.423], [9.015, 4.099, 11.702], [8.935, 7.883, 5.688], [7.305, 10.165, 7.274], [1.857, 9.717, 10.439], [7.42, 3.722, 11.957], [4.047, 4.688, 8.502], [1.264, 8.144, 6.188], [5.156, 1.198, 7.807], [0.493, 4.634, 6.087], [6.219, 7.799, 9.645], [6.829, 2.218, 11.713], [9.682, 1.466, 10.201], [9.471, 5.82, 7.834], [0.996, 1.225, 6.017], [10.416, 8.448, 5.284], [7.708, 6.778, 14.352], [2.024, 6.709, 5.941], [6.22, 2.295, 5.679], [6.49, 9.203, 6.226], [7.465, 2.416, 7.995], [5.609, 8.139, 7.082], [10.42, 6.953, 10.101], [2.268, 9.375, 5.9], [1.262, 3.027, 10.066], [5.518, 10.246, 5.492], [4.357, 5.01, 23.803], [10.046, 10.216, 18.214], [6.841, 10.259, 22.035], [8.316, 3.26, 23.422], [1.391, 5.01, 17.815], [5.397, 8.56, 20.162], [0.175, 3.267, 17.938], [1.591, 3.256, 22.036], [4.359, 8.508, 23.799], [6.838, 3.26, 22.039], [9.564, 3.268, 21.835], [4.359, 1.509, 23.8], [9.896, 2.866, 12.403], [5.726, 5.01, 22.33], [4.317, 10.261, 21.842], [7.095, 6.415, 17.657], [1.84, 5.552, 16.037], [1.592, 6.756, 22.038], [1.917, 1.504, 23.85], [9.611, 1.511, 23.788], [5.76, 8.568, 13.946], [0.478, 5.007, 22.321], [9.328, 7.908, 16.389], [7.171, 8.51, 23.85], [1.916, 5.004, 23.851], [0.429, 9.517, 15.195], [4.898, 1.0, 14.896], [1.631, 6.916, 18.658], [3.549, 1.746, 13.608], [0.481, 8.505, 22.319], [4.313, 6.762, 21.844], [3.046, 4.737, 19.037], [7.257, 10.324, 19.045], [9.736, 4.42, 15.352], [6.543, 1.356, 17.933], [8.088, 2.669, 18.714], [9.912, 6.702, 19.588], [0.482, 1.506, 22.318], [7.172, 1.508, 23.849], [6.791, 9.121, 16.55], [3.052, 9.338, 15.58], [1.558, 0.629, 15.618], [4.18, 3.214, 19.722], [1.917, 8.507, 23.85], [10.214, 1.446, 15.605], [6.84, 6.759, 22.04], [1.594, 10.257, 22.033], [9.173, 2.88, 16.544], [0.206, 8.615, 20.226], [4.981, 0.015, 17.795], [9.61, 5.012, 23.795], [9.699, 3.34, 19.752], [9.612, 8.508, 23.79], [8.317, 6.758, 23.423], [4.312, 3.265, 21.844], [9.564, 6.76, 21.834], [7.17, 5.009, 23.853], [3.062, 3.255, 23.428], [8.318, 10.258, 23.42], [5.729, 1.509, 22.328], [9.567, 10.26, 21.834], [3.064, 10.255, 23.426], [9.996, 5.886, 17.768], [6.903, 4.615, 18.569], [2.975, 1.426, 19.795], [1.395, 0.09, 19.23], [3.063, 6.755, 23.428], [5.73, 8.51, 22.328], [9.008, 9.85, 19.813], [5.563, 1.554, 20.195], [0.443, 4.95, 20.194], [4.426, 10.373, 19.726], [7.816, 1.231, 16.444], [8.45, 5.032, 19.778], [2.81, 9.123, 19.612], [3.497, 7.068, 19.543], [8.543, 6.073, 16.027], [5.529, 4.833, 20.136], [7.598, 8.036, 11.947], [7.598, 4.203, 16.67], [1.397, 7.836, 16.3], [8.294, 7.996, 19.463], [2.024, 0.516, 17.515], [9.024, 9.842, 15.844], [4.579, 7.363, 18.03], [6.504, 8.251, 18.288], [2.516, 2.502, 15.124], [1.51, 9.578, 12.371], [4.984, 9.651, 15.474], [0.08, 1.445, 20.211], [0.843, 7.627, 12.503], [3.758, 10.246, 12.485], [1.223, 4.169, 14.275], [5.429, 3.101, 18.116]]}, "structure_after_r2SCAN": {"cell_angstrom": [10.5, 10.5, 29.0], "elements": "O Si O O Si Si O O O O O Si O Si O Si O O Si O O O O Si Si O Si O Si O Si O O O Si Si O O Si O O O Si O Si O Si Si Si O O O Si Si O O O Si O O O O O O O Si O O O O O O O O O Hf Hf O O O O O O O O Hf O O O O O O O Hf O O O O O O Hf Hf O O O O Hf O Hf Hf O O O Hf Hf O O O O Hf O O O Hf O Hf O O O Hf Hf Hf O Hf O Hf O Hf Hf Hf Hf O O Hf O O O Zr Zr O O O Ca O O Zr O Zr O Zr Zr O O O Ca O", "tags": "1000001100100110001011011011110010101011100100010011000011100010000010102122111222221221122212122111122111111221111212211121222222222211112211111111111111111111111111", "positions_angstrom": [[8.314, 9.425, 9.587], [5.124, 1.172, 6.169], [5.323, 3.706, 8.507], [8.865, 1.651, 5.872], [7.66, 2.62, 6.391], [10.136, 1.412, 6.842], [7.909, 1.161, 12.179], [1.714, 0.758, 13.461], [8.237, 4.099, 6.138], [4.528, 6.225, 8.513], [1.424, 5.24, 11.506], [8.641, 9.618, 7.999], [7.549, 8.554, 5.147], [4.828, 0.328, 11.462], [2.764, 3.204, 12.294], [0.167, 6.698, 8.533], [8.772, 8.165, 7.297], [3.753, 8.69, 8.974], [2.943, 10.043, 9.394], [9.89, 0.076, 7.72], [9.3, 3.993, 10.068], [5.334, 1.725, 12.345], [0.75, 8.021, 7.737], [6.926, 7.907, 13.221], [0.24, 6.358, 11.565], [2.434, 0.303, 8.033], [7.114, 8.803, 10.499], [9.511, 5.453, 12.234], [2.224, 3.934, 10.949], [3.384, 4.376, 9.94], [5.025, 7.752, 8.558], [9.002, 6.321, 5.329], [6.39, 1.95, 10.198], [10.246, 2.674, 7.871], [9.478, 1.233, 11.756], [6.013, 2.256, 8.704], [10.214, -0.079, 12.19], [3.163, 4.462, 7.11], [10.245, 2.784, 9.486], [7.495, 9.253, 13.927], [6.092, 9.935, 11.079], [3.552, 1.296, 5.789], [1.809, 5.321, 6.808], [3.948, 0.629, 10.145], [9.44, 5.14, 6.357], [1.423, 5.681, 8.36], [2.34, 0.419, 6.423], [8.962, 4.045, 11.661], [8.935, 7.883, 5.688], [7.305, 10.165, 7.274], [1.908, 9.617, 10.56], [7.379, 3.709, 11.951], [4.047, 4.688, 8.502], [1.264, 8.144, 6.188], [5.156, 1.198, 7.807], [0.493, 4.634, 6.087], [6.237, 7.827, 9.581], [6.783, 2.211, 11.727], [9.632, 1.442, 10.149], [9.471, 5.82, 7.834], [0.996, 1.225, 6.017], [10.416, 8.448, 5.284], [7.252, 6.516, 13.957], [2.024, 6.709, 5.941], [6.22, 2.295, 5.679], [6.49, 9.203, 6.226], [7.465, 2.416, 7.995], [5.609, 8.139, 7.082], [10.358, 6.936, 10.091], [2.268, 9.375, 5.9], [1.24, 2.986, 10.066], [5.518, 10.246, 5.492], [3.33, 4.785, 23.398], [9.126, 10.058, 17.739], [5.814, 10.034, 21.63], [7.289, 3.035, 23.017], [0.471, 4.873, 17.539], [4.478, 8.336, 19.766], [-0.679, 3.079, 17.636], [0.564, 3.031, 21.631], [3.332, 8.283, 23.394], [5.812, 3.036, 21.634], [8.537, 3.043, 21.43], [3.332, 1.284, 23.395], [9.852, 2.797, 12.349], [4.7, 4.785, 21.925], [3.29, 10.036, 21.438], [6.196, 6.193, 17.228], [1.054, 5.458, 15.812], [0.565, 6.531, 21.634], [0.89, 1.279, 23.445], [8.584, 1.286, 23.383], [5.314, 8.095, 13.203], [-0.549, 4.782, 21.916], [8.752, 7.755, 15.965], [6.144, 8.286, 23.446], [0.889, 4.779, 23.446], [-0.054, 9.522, 14.691], [4.543, 0.845, 15.068], [0.669, 6.722, 18.39], [3.334, 1.846, 13.703], [-0.546, 8.28, 21.914], [3.286, 6.537, 21.439], [2.092, 4.5, 18.725], [6.338, 10.181, 18.41], [9.026, 4.252, 15.082], [5.528, 1.011, 17.055], [7.187, 2.454, 18.169], [8.907, 6.546, 19.227], [-0.545, 1.281, 21.913], [6.145, 1.284, 23.444], [5.724, 8.774, 16.03], [2.533, 8.872, 14.482], [0.992, 0.67, 15.381], [3.291, 2.966, 19.27], [0.89, 8.282, 23.445], [9.77, 1.506, 15.312], [5.814, 6.534, 21.635], [0.567, 10.032, 21.628], [8.358, 2.672, 16.199], [-0.786, 8.476, 19.794], [4.056, -0.334, 17.459], [8.583, 4.787, 23.39], [8.705, 3.109, 19.347], [8.585, 8.283, 23.386], [7.29, 6.533, 23.018], [3.285, 3.04, 21.44], [8.537, 6.535, 21.429], [6.143, 4.784, 23.448], [2.035, 3.03, 23.024], [7.291, 10.033, 23.015], [4.702, 1.284, 21.923], [8.54, 10.035, 21.429], [2.037, 10.03, 23.021], [9.031, 5.662, 17.461], [5.982, 4.349, 18.075], [1.963, 1.14, 19.165], [0.469, -0.29, 18.828], [2.037, 6.53, 23.024], [4.703, 8.285, 21.923], [8.01, 9.77, 19.333], [4.524, 1.326, 19.858], [-0.574, 4.748, 19.818], [3.488, 10.152, 19.33], [7.244, 0.936, 15.944], [7.447, 4.785, 19.36], [1.881, 8.831, 19.388], [2.555, 6.829, 19.234], [7.839, 5.851, 15.714], [4.594, 4.544, 19.679], [7.622, 7.92, 11.729], [6.764, 3.99, 16.173], [0.948, 7.788, 15.87], [7.334, 7.866, 19.004], [1.196, -0.478, 17.019], [8.58, 9.665, 15.504], [3.602, 7.079, 17.675], [5.49, 8.025, 17.845], [2.142, 2.453, 15.18], [1.429, 9.433, 12.527], [4.465, 9.266, 14.553], [-0.949, 1.147, 19.788], [0.682, 7.53, 12.552], [3.82, 10.32, 12.619], [0.603, 4.018, 14.165], [4.536, 2.773, 17.641]]}, "run_times": ["melt and quench of 2 cells with the learned potential PET-MAD, 64 runs (166 atoms): 1,982 to 6,646 s each on 4 vCPUs (AMD EPYC, Intel Xeon).", "r²SCAN relaxation, 126 runs (166 atoms): 110 to 870 s each on 16 vCPUs (AMD EPYC, Intel Xeon).", "HSE06 single point, 4 runs (166 atoms): 451 to 991 s each on 16 vCPUs (AMD EPYC, Intel Xeon)."]}